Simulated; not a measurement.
{"material": "amorphous Hf₀.₆Si₀.₄O₂ on GaAs", "family": "amorphous insulators on silicon, germanium and other cubic channels", "design": {"channel": "GaAs", "host": "Hf", "guest": "Si", "share": 0.4, "nitrogen": 0}, "what": "one periodic stack of amorphous Hf₀.₆Si₀.₄O₂ and GaAs(001), with two interfaces", "formula": "Ga48Hf27As40O102Si18", "method": "A stack is periodic, with two abrupt interfaces on GaAs(001), and has no native oxide, interlayer, hydrogen or fixed charge. Both of the channel's faces end in Ga. The insulator has just enough extra anions to take the electrons of the faces' cut bonds. The insulator was melted and quenched between the faces by the learned potential PET-MAD, with every mass set to 25 u, under restraints that keep the channel whole, its back bonds free of anions, the anions apart and the film unpolarised. Then r²SCAN relaxed it for up to about eight steps at one k-point, with the channel's inner planes held, and lined up the two sides by the potentials at their atoms. The insulator's edges are medians over 6 cells of the glass alone, which PET-MAD quenched and r²SCAN relaxed. They are from PBE0 with 1/ε∞ of exact exchange, in one snapshot of PET-MAD's zero-point and 300 K vibrations. The channel's edges are HSE06's at r²SCAN's lattice, with the valence edge raised as spin–orbit coupling raises r²SCAN's. The code is our DFT code, but for the channel's lattice and spin–orbit shift and the glass's ε∞, which are VASP's.", "check_against_measurements": {"summary": "This method failed its check, against internal photoemission from one group on 12 channels and photoemission from seven groups on silicon. Between channels, a change in the insulator's conduction edge over the channel's valence edge was 0.68 eV off (root mean square), where 0.5 was allowed and predicting no change gives 0.70. A change of insulator was 0.69 eV off for electrons, against 0.64, and 0.87 for holes, against 0.92. Without silica, both were about twice as far off as predicting no change. Against internal photoemission, the conduction edges of insulators other than silica lay 0.5 eV too low on silicon, on average, and 0.5 eV too high on germanium. Barriers for holes were 0.7 eV too high on average, and Al₂O₃'s and HfO₂'s on silicon 0.9 to 2.3 eV too high. Nine of the alloy channels weren't compared, SiGe among them. The channel's gap, which the barrier for electrons subtracts, is unchecked, as are the density, the permittivity and the bonds.", "properties": {}}, "caveats": ["The potential feels no long-range field, and it sets where the ions near the interface end up, and so the interface's dipole. Melting eight pairs again in r²SCAN moved their mean barriers by up to 0.7 eV, and the standard errors leave that out.", "A stack has a gap if r²SCAN gives it over 0.3 eV at its one k-point. The others are averaged in, and the mean is unsound if they are the majority.", "By our own rule, a cell is partly crystallised if its cations' strongest Bragg peak is over half a perfect crystal's. Glassy ones have 0.15 to 0.4 of it, and some lie between.", "The hybrid's gaps of these glasses can miss those of real films by about 2 eV either way. Silica's is 9.9 eV against a measured 8.9 (Afanas'ev and Stesmans, 2000)."], "this_stack": {"electron_barrier_ev": 2.493, "hole_barrier_ev": 3.639, "r2scan_gap_at_one_k_point_ev": 1.651}, "mean_of_all_stacks": {"electron_barrier_ev": 2.735, "hole_barrier_ev": 3.408, "percent_with_a_gap": 100.0}, "partly_crystallised": false, "strongest_bragg_peak_of_the_cations": 0.213, "mean_atom_of_the_channel_faces": {"bonds_to_insulator_anions": 1.812, "bonds_to_insulator_cations": 0.0, "bonds_along_the_face": 0.0, "share_with_under_four_bonds": 0.188}, "largest_force_left_ev_angstrom": 0.073, "quench_ps": 13.8, "structure_from_learned_potential": {"lattice_angstrom": [[11.336, 0.0, 0.0], [0.0, 11.336, 0.0], [0.0, 0.0, 33.519]], "sites_fractional": [["Ga", 0.0051, 0.9991, 0.429], ["Ga", 0.2929, 0.2916, 0.4331], ["Ga", 0.0103, 0.5181, 0.4135], ["Ga", 0.2891, 0.7818, 0.4229], ["Ga", 0.4774, 0.9932, 0.4243], ["Ga", 0.774, 0.2924, 0.4215], ["Ga", 0.4884, 0.4996, 0.4145], ["Ga", 0.6975, 0.7304, 0.4202], ["As", 0.1399, 0.3796, 0.383], ["As", 0.3673, 0.1353, 0.384], ["As", 0.1293, 0.8794, 0.3839], ["As", 0.3763, 0.6376, 0.376], ["As", 0.6258, 0.3759, 0.3782], ["As", 0.8857, 0.1369, 0.386], ["As", 0.615, 0.8835, 0.3786], ["As", 0.8645, 0.6373, 0.3807], ["Ga", 0.0062, 0.257, 0.3397], ["Ga", 0.2491, 0.0055, 0.3402], ["Ga", 0.0043, 0.7568, 0.3394], ["Ga", 0.2525, 0.5053, 0.3374], ["Ga", 0.4976, 0.2434, 0.3389], ["Ga", 0.7545, 0.0062, 0.3407], ["Ga", 0.5036, 0.7551, 0.3354], ["Ga", 0.7529, 0.5025, 0.3371], ["As", 0.125, 0.125, 0.2959], ["As", 0.375, 0.375, 0.2959], ["As", 0.125, 0.625, 0.2959], ["As", 0.375, 0.875, 0.2959], ["As", 0.625, 0.125, 0.2959], ["As", 0.875, 0.375, 0.2959], ["As", 0.625, 0.625, 0.2959], ["As", 0.875, 0.875, 0.2959], ["Ga", 0.0, 0.0, 0.2537], ["Ga", 0.25, 0.25, 0.2537], ["Ga", 0.0, 0.5, 0.2537], ["Ga", 0.25, 0.75, 0.2537], ["Ga", 0.5, 0.0, 0.2537], ["Ga", 0.75, 0.25, 0.2537], ["Ga", 0.5, 0.5, 0.2537], ["Ga", 0.75, 0.75, 0.2537], ["As", 0.125, 0.375, 0.2114], ["As", 0.375, 0.125, 0.2114], ["As", 0.125, 0.875, 0.2114], ["As", 0.375, 0.625, 0.2114], ["As", 0.625, 0.375, 0.2114], ["As", 0.875, 0.125, 0.2114], ["As", 0.625, 0.875, 0.2114], ["As", 0.875, 0.625, 0.2114], ["Ga", 0.0, 0.25, 0.1691], ["Ga", 0.25, 0.0, 0.1691], ["Ga", 0.0, 0.75, 0.1691], ["Ga", 0.25, 0.5, 0.1691], ["Ga", 0.5, 0.25, 0.1691], ["Ga", 0.75, 0.0, 0.1691], ["Ga", 0.5, 0.75, 0.1691], ["Ga", 0.75, 0.5, 0.1691], ["As", 0.125, 0.125, 0.1268], ["As", 0.375, 0.375, 0.1268], ["As", 0.125, 0.625, 0.1268], ["As", 0.375, 0.875, 0.1268], ["As", 0.625, 0.125, 0.1268], ["As", 0.875, 0.375, 0.1268], ["As", 0.625, 0.625, 0.1268], ["As", 0.875, 0.875, 0.1268], ["Ga", 0.9989, 0.0006, 0.0827], ["Ga", 0.2533, 0.2415, 0.0843], ["Ga", 0.9987, 0.5001, 0.0833], ["Ga", 0.2485, 0.7468, 0.0861], ["Ga", 0.4999, 0.0053, 0.0838], ["Ga", 0.7475, 0.2478, 0.0833], ["Ga", 0.5071, 0.4977, 0.0851], ["Ga", 0.7538, 0.7438, 0.0835], ["As", 0.1174, 0.3602, 0.045], ["As", 0.3821, 0.1283, 0.0396], ["As", 0.1272, 0.8697, 0.0438], ["As", 0.372, 0.6155, 0.0454], ["As", 0.6263, 0.3744, 0.0414], ["As", 0.8628, 0.119, 0.0369], ["As", 0.6264, 0.8727, 0.0416], ["As", 0.8721, 0.6198, 0.0381], ["Ga", 0.9728, 0.2679, 0.0002], ["Ga", 0.2735, 0.9758, 0.0039], ["Ga", 0.989, 0.7647, 0.0009], ["Ga", 0.2559, 0.473, 0.0062], ["Ga", 0.4816, 0.2829, 0.9962], ["Ga", 0.7558, 0.9703, 0.9939], ["Ga", 0.4603, 0.7768, 0.0113], ["Ga", 0.7574, 0.4775, 0.995], ["O", 0.6657, 0.4855, 0.793], ["O", 0.9103, 0.408, 0.779], ["O", 0.8809, 0.5978, 0.8197], ["Si", 0.8836, 0.4832, 0.4899], ["O", 0.9052, 0.9232, 0.8006], ["Hf", 0.808, 0.4985, 0.6463], ["O", 0.0771, 0.8959, 0.5846], ["Si", 0.9473, 0.947, 0.6008], ["O", 0.3312, 0.0396, 0.761], ["O", 0.9333, 0.4394, 0.5345], ["Hf", 0.03, 0.9481, 0.8465], ["O", 0.3978, 0.4061, 0.4451], ["Hf", 0.0157, 0.0512, 0.7637], ["O", 0.199, 0.0966, 0.5404], ["O", 0.4723, 0.3314, 0.781], ["O", 0.2829, 0.8007, 0.5301], ["O", 0.7124, 0.9623, 0.9374], ["Hf", 0.1499, 0.0831, 0.5961], ["O", 0.3607, 0.3778, 0.9821], ["O", 0.1026, 0.4908, 0.8051], ["O", 0.7834, 0.3398, 0.8989], ["O", 0.046, 0.5112, 0.9168], ["O", 0.3322, 0.6168, 0.8535], ["O", 0.0101, 0.119, 0.8248], ["Si", 0.6395, 0.9543, 0.8944], ["Si", 0.6419, 0.6061, 0.9171], ["Hf", 0.3244, 0.2092, 0.7775], ["Hf", 0.373, 0.0098, 0.87], ["Si", 0.5145, 0.4441, 0.6221], ["Hf", 0.6039, 0.6497, 0.7606], ["O", 0.9931, 0.6184, 0.7497], ["O", 0.4634, 0.5714, 0.6059], ["Si", 0.6311, 0.3199, 0.5517], ["Si", 0.6019, 0.0784, 0.5023], ["O", 0.2265, 0.6988, 0.7781], ["O", 0.3963, 0.8747, 0.4492], ["O", 0.093, 0.0422, 0.4708], ["Hf", 0.8331, 0.3136, 0.7355], ["Hf", 0.8638, 0.8411, 0.9175], ["O", 0.262, 0.0701, 0.6403], ["O", 0.735, 0.021, 0.499], ["O", 0.5147, 0.881, 0.8872], ["O", 0.5559, 0.5246, 0.7237], ["O", 0.9459, 0.7928, 0.8643], ["O", 0.4494, 0.8032, 0.592], ["O", 0.5762, 0.2364, 0.9548], ["O", 0.1287, 0.261, 0.8817], ["O", 0.1716, 0.0301, 0.9674], ["O", 0.4885, 0.6332, 0.9058], ["O", 0.8709, 0.8427, 0.518], ["Hf", 0.814, 0.7819, 0.8191], ["Si", 0.4047, 0.6954, 0.6202], ["O", 0.842, 0.8531, 0.602], ["Hf", 0.2816, 0.5471, 0.794], ["Si", 0.9285, 0.5262, 0.5735], ["Hf", 0.8038, 0.7412, 0.5584], ["O", 0.3767, 0.8719, 0.9806], ["O", 0.2365, 0.6772, 0.4605], ["O", 0.9978, 0.5288, 0.4664], ["O", 0.0494, 0.7934, 0.6806], ["Hf", 0.9115, 0.7353, 0.7166], ["O", 0.6811, 0.5441, 0.8758], ["Hf", 0.3271, 0.2935, 0.8777], ["Hf", 0.9366, 0.2479, 0.5658], ["O", 0.3056, 0.4612, 0.7433], ["Hf", 0.082, 0.2948, 0.8233], ["O", 0.4273, 0.3982, 0.6569], ["O", 0.3725, 0.1425, 0.8334], ["O", 0.1448, 0.2046, 0.7729], ["O", 0.7771, 0.733, 0.7595], ["O", 0.0234, 0.2242, 0.9484], ["Hf", 0.1285, 0.0975, 0.9188], ["Si", 0.4454, 0.8328, 0.6979], ["O", 0.2611, 0.6932, 0.6151], ["O", 0.1293, 0.018, 0.7108], ["O", 0.6377, 0.741, 0.8204], ["O", 0.4361, 0.6572, 0.5065], ["O", 0.4437, 0.728, 0.6651], ["O", 0.4952, 0.3304, 0.8772], ["Si", 0.035, 0.933, 0.6867], ["O", 0.6632, 0.2973, 0.7454], ["Hf", 0.4688, 0.8254, 0.5359], ["Hf", 0.3213, 0.0527, 0.6958], ["O", 0.6507, 0.5267, 0.9564], ["O", 0.2414, 0.6591, 0.9226], ["Si", 0.1125, 0.6162, 0.941], ["O", 0.4556, 0.629, 0.7946], ["Hf", 0.1586, 0.7321, 0.5713], ["O", 0.0759, 0.2346, 0.6007], ["O", 0.6427, 0.4647, 0.6421], ["O", 0.9802, 0.9927, 0.9041], ["Si", 0.1339, 0.1488, 0.4999], ["Si", 0.3424, 0.5812, 0.9003], ["Hf", 0.6145, 0.5942, 0.5015], ["O", 0.2218, 0.2372, 0.4768], ["O", 0.5551, 0.0953, 0.4573], ["O", 0.9467, 0.3759, 0.8534], ["O", 0.6169, 0.4366, 0.5226], ["O", 0.9286, 0.0693, 0.5773], ["O", 0.7968, 0.5935, 0.503], ["O", 0.3115, 0.4465, 0.9064], ["O", 0.9317, 0.9273, 0.7218], ["O", 0.47, 0.9666, 0.6824], ["O", 0.0143, 0.2187, 0.5152], ["Si", 0.6125, 0.3494, 0.7875], ["Si", 0.2893, 0.6698, 0.5042], ["O", 0.6036, 0.5979, 0.4414], ["O", 0.9911, 0.6549, 0.5672], ["Si", 0.9759, 0.5371, 0.7881], ["O", 0.3092, 0.858, 0.7142], ["O", 0.5219, 0.9844, 0.5271], ["O", 0.7486, 0.8994, 0.8682], ["O", 0.683, 0.2949, 0.8263], ["Hf", 0.2796, 0.8648, 0.7742], ["O", 0.9519, 0.4409, 0.6103], ["O", 0.3805, 0.8676, 0.8259], ["O", 0.9044, 0.1634, 0.7416], ["O", 0.7261, 0.7215, 0.9215], ["O", 0.5255, 0.7886, 0.7347], ["O", 0.8604, 0.3794, 0.6845], ["O", 0.7629, 0.2985, 0.5693], ["O", 0.5998, 0.203, 0.5257], ["O", 0.5333, 0.3476, 0.5866], ["O", 0.8732, 0.9158, 0.4426], ["O", 0.8811, 0.3863, 0.973], ["Hf", 0.4411, 0.3963, 0.7152], ["O", 0.5905, 0.0838, 0.8821], ["O", 0.0179, 0.7278, 0.9455], ["O", 0.3178, 0.1379, 0.9097], ["O", 0.7964, 0.5771, 0.5858], ["O", 0.6927, 0.8007, 0.4698], ["O", 0.3686, 0.2198, 0.7171], ["Hf", 0.9613, 0.3599, 0.9145], ["Hf", 0.7801, 0.4421, 0.8421], ["Si", 0.7944, 0.8996, 0.4818], ["O", 0.2627, 0.3448, 0.8228], ["O", 0.8174, 0.3801, 0.4646], ["O", 0.6314, 0.7327, 0.5426], ["O", 0.8794, 0.872, 0.9784], ["O", 0.143, 0.5746, 0.9856], ["O", 0.8286, 0.6449, 0.6763], ["Hf", 0.6264, 0.2511, 0.9003], ["O", 0.1309, 0.9293, 0.7941], ["Hf", 0.4793, 0.7304, 0.8451], ["O", 0.9958, 0.9973, 0.6448], ["O", 0.1968, 0.9777, 0.8734], ["O", 0.2091, 0.5975, 0.5351]]}, "structure_after_r2scan": {"lattice_angstrom": [[11.336, 0.0, 0.0], [0.0, 11.336, 0.0], [0.0, 0.0, 33.519]], "sites_fractional": [["Ga", 0.0089, 0.0006, 0.4286], ["Ga", 0.2939, 0.2909, 0.434], ["Ga", 0.0136, 0.5186, 0.4137], ["Ga", 0.2931, 0.7808, 0.4227], ["Ga", 0.4815, 0.9915, 0.425], ["Ga", 0.775, 0.2895, 0.4204], ["Ga", 0.4909, 0.4972, 0.4141], ["Ga", 0.6991, 0.7267, 0.4207], ["As", 0.1416, 0.3786, 0.3836], ["As", 0.3684, 0.1335, 0.385], ["As", 0.1321, 0.8791, 0.3842], ["As", 0.379, 0.6368, 0.3761], ["As", 0.6265, 0.3732, 0.3776], ["As", 0.8876, 0.1364, 0.3855], ["As", 0.6176, 0.8818, 0.3792], ["As", 0.8654, 0.6352, 0.381], ["Ga", 0.0073, 0.2579, 0.3395], ["Ga", 0.2505, 0.0053, 0.3402], ["Ga", 0.0047, 0.7568, 0.3397], ["Ga", 0.2529, 0.5054, 0.3376], ["Ga", 0.4964, 0.242, 0.3389], ["Ga", 0.7552, 0.0057, 0.3407], ["Ga", 0.5047, 0.756, 0.3355], ["Ga", 0.7529, 0.5018, 0.3372], ["As", 0.125, 0.125, 0.2959], ["As", 0.375, 0.375, 0.2959], ["As", 0.125, 0.625, 0.2959], ["As", 0.375, 0.875, 0.2959], ["As", 0.625, 0.125, 0.2959], ["As", 0.875, 0.375, 0.2959], ["As", 0.625, 0.625, 0.2959], ["As", 0.875, 0.875, 0.2959], ["Ga", 0.0, 0.0, 0.2537], ["Ga", 0.25, 0.25, 0.2537], ["Ga", 0.0, 0.5, 0.2537], ["Ga", 0.25, 0.75, 0.2537], ["Ga", 0.5, 0.0, 0.2537], ["Ga", 0.75, 0.25, 0.2537], ["Ga", 0.5, 0.5, 0.2537], ["Ga", 0.75, 0.75, 0.2537], ["As", 0.125, 0.375, 0.2114], ["As", 0.375, 0.125, 0.2114], ["As", 0.125, 0.875, 0.2114], ["As", 0.375, 0.625, 0.2114], ["As", 0.625, 0.375, 0.2114], ["As", 0.875, 0.125, 0.2114], ["As", 0.625, 0.875, 0.2114], ["As", 0.875, 0.625, 0.2114], ["Ga", 0.0, 0.25, 0.1691], ["Ga", 0.25, 0.0, 0.1691], ["Ga", 0.0, 0.75, 0.1691], ["Ga", 0.25, 0.5, 0.1691], ["Ga", 0.5, 0.25, 0.1691], ["Ga", 0.75, 0.0, 0.1691], ["Ga", 0.5, 0.75, 0.1691], ["Ga", 0.75, 0.5, 0.1691], ["As", 0.125, 0.125, 0.1268], ["As", 0.375, 0.375, 0.1268], ["As", 0.125, 0.625, 0.1268], ["As", 0.375, 0.875, 0.1268], ["As", 0.625, 0.125, 0.1268], ["As", 0.875, 0.375, 0.1268], ["As", 0.625, 0.625, 0.1268], ["As", 0.875, 0.875, 0.1268], ["Ga", 0.9996, 0.9992, 0.083], ["Ga", 0.2534, 0.2414, 0.0844], ["Ga", 0.9992, 0.4993, 0.0835], ["Ga", 0.2498, 0.7455, 0.0861], ["Ga", 0.4999, 0.0044, 0.084], ["Ga", 0.749, 0.246, 0.0836], ["Ga", 0.5068, 0.4976, 0.0849], ["Ga", 0.7537, 0.7433, 0.0835], ["As", 0.1165, 0.3588, 0.0449], ["As", 0.3814, 0.1268, 0.0397], ["As", 0.126, 0.8661, 0.0439], ["As", 0.3717, 0.6149, 0.0444], ["As", 0.6261, 0.371, 0.042], ["As", 0.8628, 0.1156, 0.0371], ["As", 0.6238, 0.8703, 0.0418], ["As", 0.8716, 0.6173, 0.0382], ["Ga", 0.9713, 0.2654, 0.0007], ["Ga", 0.2709, 0.9744, 0.0048], ["Ga", 0.9887, 0.7605, 0.0009], ["Ga", 0.2552, 0.4712, 0.0062], ["Ga", 0.4817, 0.28, 0.9968], ["Ga", 0.7539, 0.9664, 0.9944], ["Ga", 0.4579, 0.7773, 0.0101], ["Ga", 0.7565, 0.4741, 0.9959], ["O", 0.655, 0.4735, 0.7949], ["O", 0.8988, 0.3997, 0.7759], ["O", 0.8758, 0.5843, 0.8203], ["Si", 0.8855, 0.4825, 0.4885], ["O", 0.9014, 0.91, 0.8011], ["Hf", 0.8011, 0.4804, 0.6434], ["O", 0.0759, 0.8911, 0.5842], ["Si", 0.9473, 0.9417, 0.6015], ["O", 0.3277, 0.0236, 0.7623], ["O", 0.9305, 0.4351, 0.5332], ["Hf", 0.0256, 0.9362, 0.8481], ["O", 0.3996, 0.4054, 0.4452], ["Hf", 0.0087, 0.0337, 0.7649], ["O", 0.201, 0.0923, 0.541], ["O", 0.4668, 0.3173, 0.7808], ["O", 0.2846, 0.7954, 0.528], ["O", 0.7082, 0.9542, 0.9378], ["Hf", 0.1478, 0.079, 0.5963], ["O", 0.3635, 0.378, 0.9829], ["O", 0.0944, 0.4734, 0.8048], ["O", 0.7756, 0.3343, 0.8997], ["O", 0.0374, 0.5051, 0.9157], ["O", 0.3389, 0.5934, 0.8533], ["O", 0.0017, 0.1052, 0.8257], ["Si", 0.6344, 0.9445, 0.8951], ["Si", 0.6353, 0.5981, 0.9186], ["Hf", 0.3194, 0.192, 0.779], ["Hf", 0.3681, 0.9984, 0.8729], ["Si", 0.5056, 0.4369, 0.6219], ["Hf", 0.5994, 0.637, 0.7608], ["O", 0.9902, 0.6062, 0.7502], ["O", 0.4463, 0.5586, 0.6042], ["Si", 0.6338, 0.313, 0.5544], ["Si", 0.6094, 0.0733, 0.503], ["O", 0.2102, 0.6872, 0.7836], ["O", 0.4009, 0.8715, 0.4499], ["O", 0.0908, 0.0445, 0.4717], ["Hf", 0.8289, 0.2977, 0.7332], ["Hf", 0.8584, 0.8325, 0.9186], ["O", 0.2543, 0.0571, 0.642], ["O", 0.7435, 0.0204, 0.4978], ["O", 0.5112, 0.8685, 0.8883], ["O", 0.5509, 0.5067, 0.7256], ["O", 0.9387, 0.7819, 0.865], ["O", 0.4488, 0.7913, 0.5899], ["O", 0.5726, 0.23, 0.9547], ["O", 0.1225, 0.2493, 0.8818], ["O", 0.1631, 0.0274, 0.9696], ["O", 0.4816, 0.6218, 0.9083], ["O", 0.8755, 0.839, 0.5168], ["Hf", 0.8089, 0.7704, 0.8198], ["Si", 0.3971, 0.6868, 0.6182], ["O", 0.8406, 0.8494, 0.5996], ["Hf", 0.2726, 0.5355, 0.7953], ["Si", 0.929, 0.5217, 0.5723], ["Hf", 0.8049, 0.736, 0.5561], ["O", 0.3752, 0.8744, 0.9798], ["O", 0.2383, 0.6725, 0.459], ["O", 0.0006, 0.5314, 0.4665], ["O", 0.0431, 0.7757, 0.6809], ["Hf", 0.905, 0.7169, 0.7165], ["O", 0.6729, 0.5377, 0.8766], ["Hf", 0.3191, 0.2821, 0.8786], ["Hf", 0.9421, 0.2526, 0.5691], ["O", 0.2992, 0.4572, 0.7437], ["Hf", 0.0759, 0.2798, 0.8241], ["O", 0.424, 0.3876, 0.6576], ["O", 0.366, 0.1284, 0.8354], ["O", 0.1411, 0.1875, 0.7745], ["O", 0.7744, 0.7177, 0.7601], ["O", 0.0179, 0.2184, 0.9486], ["Hf", 0.1211, 0.0882, 0.9202], ["Si", 0.4444, 0.8174, 0.6972], ["O", 0.2537, 0.6927, 0.6132], ["O", 0.127, 0.9962, 0.7125], ["O", 0.6326, 0.7288, 0.8204], ["O", 0.4373, 0.6492, 0.5054], ["O", 0.4358, 0.7159, 0.6633], ["O", 0.4864, 0.3204, 0.8781], ["Si", 0.0302, 0.915, 0.688], ["O", 0.6633, 0.2803, 0.7481], ["Hf", 0.4714, 0.8186, 0.534], ["Hf", 0.315, 0.0381, 0.6972], ["O", 0.647, 0.5193, 0.9578], ["O", 0.2339, 0.6508, 0.919], ["Si", 0.1067, 0.6093, 0.9396], ["O", 0.4443, 0.6343, 0.792], ["Hf", 0.157, 0.7295, 0.5681], ["O", 0.0832, 0.2338, 0.6024], ["O", 0.6329, 0.4712, 0.6402], ["O", 0.9738, 0.9828, 0.9051], ["Si", 0.1354, 0.1488, 0.5012], ["Si", 0.3387, 0.5674, 0.9011], ["Hf", 0.6142, 0.5831, 0.5017], ["O", 0.2223, 0.2381, 0.478], ["O", 0.5569, 0.0936, 0.4589], ["O", 0.9378, 0.3612, 0.8527], ["O", 0.6217, 0.4273, 0.5242], ["O", 0.9376, 0.07, 0.5807], ["O", 0.7971, 0.5911, 0.5024], ["O", 0.3012, 0.4343, 0.908], ["O", 0.9268, 0.9102, 0.7229], ["O", 0.4616, 0.9527, 0.6821], ["O", 0.0186, 0.2194, 0.5185], ["Si", 0.6068, 0.3361, 0.7887], ["Si", 0.2907, 0.6631, 0.5026], ["O", 0.607, 0.5934, 0.4419], ["O", 0.9914, 0.6498, 0.5653], ["Si", 0.9685, 0.5231, 0.788], ["O", 0.3129, 0.8358, 0.7178], ["O", 0.5331, 0.9754, 0.5276], ["O", 0.7426, 0.8911, 0.8683], ["O", 0.6727, 0.2843, 0.8288], ["Hf", 0.2745, 0.8491, 0.7769], ["O", 0.9544, 0.4314, 0.6079], ["O", 0.3734, 0.8558, 0.8283], ["O", 0.905, 0.151, 0.7414], ["O", 0.7188, 0.7141, 0.9224], ["O", 0.539, 0.773, 0.7296], ["O", 0.8399, 0.3502, 0.6794], ["O", 0.7636, 0.2995, 0.575], ["O", 0.6108, 0.1948, 0.5283], ["O", 0.53, 0.3379, 0.5875], ["O", 0.8793, 0.9128, 0.4413], ["O", 0.8792, 0.3827, 0.9732], ["Hf", 0.4308, 0.3845, 0.7162], ["O", 0.5813, 0.0734, 0.8834], ["O", 0.0132, 0.7216, 0.9452], ["O", 0.3109, 0.1281, 0.9113], ["O", 0.7986, 0.5725, 0.5855], ["O", 0.6958, 0.8029, 0.4691], ["O", 0.3593, 0.2064, 0.7182], ["Hf", 0.954, 0.3527, 0.9148], ["Hf", 0.7714, 0.4326, 0.8434], ["Si", 0.8005, 0.8979, 0.4805], ["O", 0.2575, 0.3323, 0.8231], ["O", 0.821, 0.3815, 0.4621], ["O", 0.632, 0.724, 0.5413], ["O", 0.876, 0.8664, 0.9791], ["O", 0.1417, 0.5694, 0.9839], ["O", 0.8286, 0.6176, 0.6773], ["Hf", 0.6197, 0.2423, 0.9002], ["O", 0.128, 0.9192, 0.796], ["Hf", 0.4757, 0.719, 0.8455], ["O", 0.9912, 0.982, 0.6468], ["O", 0.1911, 0.9663, 0.8754], ["O", 0.2094, 0.5925, 0.5336]]}, "definitions": "The barrier for holes is the channel's valence edge less the insulator's, and that for electrons is the insulator's conduction edge less the channel's. By our own rule, the glass's valence edge passes over one filled level for every 20 anions, which in oxides usually puts it 0.2 to 0.7 eV under the highest, and with nitrogen can put it further. Its conduction edge passes over up to as many empty levels that are spread over fewer than ten atoms.", "run_times": ["r²SCAN and HSE06 on the channel's crystal in our DFT code (8 atoms): 46 s on 16 vCPUs (Intel Xeon).", "melt, quench and vibrations of the glass with PET-MAD, 6 runs (105 atoms): 1,187 to 1,259 s each on 4 vCPUs (Intel Xeon).", "r²SCAN relaxation of the glass in our DFT code, 6 runs (105 atoms): 178 to 429 s each on 16 vCPUs (AMD EPYC, Intel Xeon).", "levels of the glass in our DFT code, once with HSE06 and twice with dielectric-dependent PBE0, 6 runs (105 atoms): 356 to 573 s each on 16 vCPUs (AMD EPYC, Intel Xeon).", "melt and quench of the insulator on the channel with PET-MAD, 10 runs (235 atoms): 519 to 1,441 s each on 16 vCPUs (AMD EPYC, Intel Xeon).", "r²SCAN relaxation of the stack in our DFT code, 10 runs (235 atoms): 245 to 468 s each on 16 vCPUs (AMD EPYC, Intel Xeon)."]}